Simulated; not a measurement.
{"formula": "Cs2OsBr2Cl4", "space_group": "I4/mmm", "property": "effective masses", "method": {"name": "r²SCAN+rVV10 without spin–orbit coupling or phonons, as the bare bands' conductivity masses, averaged over each edge's carriers at 300 K", "program": "The DFT code and BoltzTraP2 26.3.1"}, "notes": ["A carrier's mass is the harmonic mean over directions.", "The distance to the next band is the least at one k-point, among the states within 0.1 eV of the edge.", "The masses are averaged over magnetic domains.", "Spin–orbit coupling on its heavy atoms can change the masses markedly.", "The moments are held in their order, which a real crystal may have lost at 300 K. Another order, even of nearly the same energy, can halve or double a heavy mass.", "The remaining notes are on the crystal's structure and ground state.", "Without a U, the gap in r²SCAN+rVV10 of a compound with moments on an open d shell can be several times too narrow.", "The magnetic orders were compared without spin–orbit coupling, which is strong on Os, and can change which is lowest.", "r²SCAN+rVV10 can choose the wrong magnetic order, or give one to a crystal that really has none."], "caution": "Some of these results are doubtful; see the notes after them.", "values": {"electron_mass_mₑ": 15, "electron_masses_by_direction_mₑ": {"in the ab plane": 18, "along c": 11}, "electron_density_of_states_mass_mₑ": 11, "effective_density_of_conduction_states_at_300_K_per_cm3": 9.1e+20, "distance_to_the_next_conduction_band_of_its_spin_eV": 0.01, "hole_mass_mₑ": 4.3, "hole_masses_by_direction_mₑ": {"in the ab plane": 4.7, "along c": 3.6}, "hole_density_of_states_mass_mₑ": 3.4, "effective_density_of_valence_states_at_300_K_per_cm3": 1.6e+20, "distance_to_the_next_valence_band_of_its_spin_eV": 0.4}, "structure": {"cell": {"a": 7.35, "c": 10.105}, "sites": [["Cs", "4d", 0, 0.5, 0.25], ["Os", "2a", 0, 0, 0], ["Br", "4e", 0, 0, 0.2482], ["Cl", "8h", 0.2252, 0.2252, 0]], "relaxed_in": "r²SCAN+rVV10", "starting_structure": "a calculated one, made by putting other elements into a structure from the Materials Project or the Crystallography Open Database and relaxing it with the learned potential PET-OMat"}, "ground_state": {"method": "r²SCAN+rVV10", "program": "dft", "energy_above_hull_meV_per_atom": 1, "magnetic_order": "antiferromagnetic"}, "notes_on_the_results": {"notes": ["The gap of these bands, 0.39 eV, is well under HSE06's, 1.48, so their edges may be other states than the real ones, or have other shapes.", "The magnetic cell is twice as large as the crystal's primitive cell. That folds the bands, so the next band can be the same one, brought from another wavevector.", "The remaining notes are on the crystal's structure and ground state.", "By the formula's charges, its Os has four 5d electrons, and in an octahedron spin–orbit coupling usually leaves such an ion with no moment (J = 0). So the real crystal may well have no moments on Os, and no order of them. In our tests K₂OsBr₆ and Ba₂YIrO₆ kept their moments even with the coupling, though both are really non-magnetic (Warzanowski et al., doi:10.1103/PhysRevB.108.125120, 2023; and Hammerath et al., arXiv:1707.06027, 2017)."], "on_the_method": {"known_error": "We have no test on magnets or on bands as narrow as its electrons' and holes', whose masses depend strongly on the functional, and whose real carriers often hop as small polarons."}}, "run_times": {"this_property": ["r²SCAN+rVV10 single point with band energies, 5 runs (18 atoms, 72 k-points, spin-polarised): from 29 s (bands at 10 k-points) to 3.1 min (bands at 320 k-points) on 16 vCPUs (Intel Xeon), summing to 8.7 min.", "BoltzTraP2, band interpolation and Boltzmann transport (18 atoms, 8 bands, 220 irreducible k-points): 3 s on 4 vCPUs (AMD EPYC).", "Together these used 2.3 vCPU-hours."]}}